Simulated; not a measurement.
{"formula": "Ca2MgSn", "space_group": "Fm-3m", "property": "orbital make-up of the electronic states", "method": {"name": "r²SCAN, with Löwdin's projections of the states", "program": "our DFT code", "known_error": "In our tests on 61 crystals, our DFT code and VASP agreed within 0.05 eV on a centre and 1 point on a share nine times in ten, but another choice of orbitals often changes a share by 10 to 60% of itself, and typically moves a centre by 0.1 eV, or by 0.3 for an early metal's d and 0.7 for a metal's p."}, "notes": ["Our DFT code projects the states on free atoms' orbitals, made orthogonal by Löwdin's method, and our own script averages over energy, so counts and shares are approximate.", "A shell's centre is the mean energy of the middle 80% of its filled states, over all its element's atoms, and its marks are the means around their 10% and 90% points. Its count includes its share of the bonds, so a formally empty shell has one too.", "Energies are from the Fermi level, and states are counted down to −17 eV. A shell may have gaps between its marks, so its centre is a mean and needn't be a level. Weight in a distant band can pull a mark far out, and the centre too.", "Densities of states are of both spins, and are converged to about 5%, except beside narrow peaks and in dips. Those at the Fermi level are averaged over about 0.1 eV, so beside a steep edge they take in its tail.", "The rest of the states lies in shells that aren't named, such as most elements' outer s, or in no orbital, as between the atoms. Most metals' empty p shells aren't projected on, so their neighbours' counts and shares take in part of that weight.", "The empty d shell of Ca is projected on for the shares, and not for the counts.", "The d shell of Ca is wide enough to take in part of the neighbours' states, so its weight at the Fermi level can be too high.", "These states are calculated without spin–orbit coupling, which would split Sn 5p."], "values": {"filled_shells": {"Sn 5s": {"electrons_per_atom": 1.7, "centre_eV": -7.63, "lower_mark_eV": -8.1, "upper_mark_eV": -5.4}, "Sn 5p": {"electrons_per_atom": 4.2, "centre_eV": -2.29, "lower_mark_eV": -4.0, "upper_mark_eV": -1.3}}, "states_at_the_fermi_level_per_eV_per_atom": 0.36, "mean_states_per_eV_per_atom_in_ranges_from_the_fermi_level": {"−1.5 to 0 eV": 0.29, "−0.3 to 0 eV": 0.2, "0 to 0.3 eV": 0.57, "0 to 1.5 eV": 0.7}, "shares_at_the_fermi_level_percent": {"Ca 3d": 60, "Sn 5p": 6, "Sn 5s": 2, "the rest": 32}, "states_at_the_fermi_level_per_eV_per_atom_of_its_element": {"Ca 3d": 0.44, "Sn 5s": 0.028, "Sn 5p": 0.08}}, "structure": {"cell": {"a": 7.688}, "sites": [["Ca", "8c", 0.25, 0.25, 0.25], ["Mg", "4a", 0, 0, 0], ["Sn", "4b", 0.5, 0.5, 0.5]], "relaxed_in": "r²SCAN", "starting_structure": "a calculated one from the Alexandria database"}, "ground_state": {"method": "r²SCAN", "program": "our DFT code", "energy_above_hull_meV_per_atom": 106, "magnetic_order": "none"}, "notes_on_the_results": {"notes": ["Within 1.5 eV of the Fermi level the density of states, per eV and atom and averaged over about 0.1 eV, is highest (0.87) at +1.15 eV. Within 1.5 eV of the Fermi level it is lowest (0.19) at −0.15 eV."]}, "run_times": {"this_property": ["Our DFT code, r²SCAN single point with density of states, 2 runs (4 atoms, 8×8×8 k-mesh, 15×15×15 k-mesh for the density of states): 17 to 18 s each on 4 vCPUs (Intel Xeon).", "Of these, the runs added for the analysis of the shells (methods run: r²SCAN) used 68 vCPU-seconds.", "Of these, the runs added for the analysis of the Fermi level (methods run: r²SCAN) used 72 vCPU-seconds.", "A calculation may also rest on runs that weren't added for it."]}}